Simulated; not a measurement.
{"formula": "MoAuAl2", "space_group": "P4/mmm", "property": "altermagnetism and spin splitting", "method": {"name": "r²SCAN", "program": "dft", "known_error": "Its classing of a given order agreed with a second analysis for all 137 antiferromagnets in our tests, so it is as sure as the calculated order and structure."}, "notes": ["These values belong to the calculated collinear order, which may well not be the real one, and another order would have others.", "In the calculated order, spins are opposed in all of the Mo–Mo pairs at 3.50 Å and in none at 4.17 Å. The real crystal's pattern can be another.", "The values leave out spin–orbit coupling.", "The remaining notes are on the crystal's structure and ground state.", "r²SCAN can give a metal moments that are too large, or that the real one lacks, and can choose the wrong order."], "values": {"is_altermagnet": false, "largest_spin_moment_within_a_sphere_μB": 0.63}, "structure": {"cell": {"a": 4.17, "c": 3.503}, "sites": [["Mo", "1a", 0, 0, 0], ["Au", "1c", 0.5, 0.5, 0], ["Al", "2e", 0, 0.5, 0.5]], "relaxed_in": "r²SCAN", "starting_structure": "a calculated one from the Alexandria database"}, "ground_state": {"method": "r²SCAN", "program": "dft", "energy_above_hull_meV_per_atom": 58, "magnetic_order": "antiferromagnetic"}, "notes_on_the_results": {"notes": ["It isn't an altermagnet, since a translation takes one spin's atoms to the other's, which makes the two spins' bands the same at every k-point. None of the orders that were searched is one."]}}